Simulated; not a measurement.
{"fragment": "cyclo[CCHCH(O)CHCH]", "formula": "C5H4O", "face": "Rh(100)", "about": "Part of a network of reactions for the thermal atomic layer deposition of Rh on itself. The slab was cut from the crystal at rev-vdW-DF2's lattice (a = 3.811 Å), and is 7.6 Å thick, with its lowest 60% of atoms held. In rev-vdW-DF2 its surface energy is 14% above that of the lowest face that was tried, (111). In rev-vdW-DF2's tests of this slab with Cl, CO and an adatom, a finer k-mesh than the energies' moved an energy of adsorption by up to 0.01 eV (0.6%), a wider cell (where the site was the same) by 0.007 eV (0.4%), and more held layers by 0.02 eV (1.1%), where the percentages are of those energies' mean size.", "method": "Plane-wave PAW DFT. rev-vdW-DF2 made the structures and vibrations, from starts that learned potentials proposed, and r²SCAN+rVV10, optB88-vdW and RPBE are single points on those structures. optB88-vdW is close kin to rev-vdW-DF2, so their agreement shows little, and RPBE has no dispersion, so it binds large fragments too weakly. A star marks what is adsorbed. Each fragment is alone in its cell on a clean face, where a film that grows is crowded and rough. Energies are electronic, with no zero-point energy unless they say so. The slab is Rh80, with its lowest 48 atoms held, in a cell of 1.16 nm² by 25 Å, with a dipole correction. Its k-mesh is 2×2 shifted for structures and 3×3 for energies, which are extrapolated from a Gaussian smearing of 0.2 eV. Each energy had a search for lower electronic states. rev-vdW-DF2's also tested for a magnet, and the other methods have spin only where it found one. Free molecules and solids were relaxed in rev-vdW-DF2 too, in cells and meshes of their own, and each method has one cutoff for them and the slab. Atoms count as bonded within 1.22 times the sum of their covalent radii plus 0.1 Å, and hollows of different stacking aren't told apart. Wavenumbers are with the slab held still, so by the reduced mass the stretch of a bond to one of its atoms is too low, by up to about half where that atom is much the lighter.", "search": "The learned potential PET-MAD relaxed 112 starts, which were made by docking it at random sites. It then tried 96 changes to the lowest. Another learned potential relaxed 144 more starts. DFT relaxed 2 of the proposed structures.", "known_errors": ["Against 9 binding energies of H, O and small molecules on Ru, Rh and Ir, derived from measurements, the mean absolute error was 0.33 eV (29% of the mean size) in rev-vdW-DF2, 0.49 (43%) in r²SCAN+rVV10, 0.33 (29%) in optB88-vdW and 0.29 (25%) in RPBE. In rev-vdW-DF2, all of them were too strong. RPBE's error is mostly that of NH₃ and two alkanes, which it binds too weakly or not at all. In rev-vdW-DF2, 7 differences between them of over 0.2 eV (0.61 on average) were 25% off, and 100% had the right sign. So rev-vdW-DF2 missed our pass mark (0.2 eV and 25%, with differences under 50% off and 85% right in sign). Trends between faces are barely tested. No measured case had a halogen, a precursor or a large ligand, or was on Mo or a compound.", "A random 75 early fragments were searched again, about three times as hard and from another seed. In rev-vdW-DF2 that found a state over 0.1 eV lower (3% of a mean formation energy) in 6 of them, by at most 0.8 eV. The larger ones among them had had about 50 to 65 starts on PET-MAD, where later ones have 112."], "first_starts_that_became_something_else_on_PET-MAD": {"cyclo[C(O)CHCCHCH]* + H*": 19, "cyclo[CCCHCH(O)CH]* + H*": 4, "[C]1[CH][CH]2[O][CH]2[CH]1*": 3, "cyclo[CCCH(O)CHCH]* + H*": 3, "others": 6}, "formation_energy_eV": {"reaction": "H2O(g) + 5 CH4(g) → cyclo[CCHCH(O)CHCH]* + 9 H2(g)", "rev-vdW-DF2": 5.16, "r²SCAN+rVV10": 5.61, "optB88-vdW": 5.22, "RPBE": 7.48, "range": "2.32 eV, 40% of their mean size (0.45 eV without RPBE)", "signs": "agree"}, "in_rev-vdW-DF2": {"bonded": "O to 2 Rh; C to 1 Rh (×2); C to 2 Rh (×2)", "bonds_to_the_slab_Å": {"O1–Rh(s)": [2.1, 2.15], "C4–Rh(s)": [2.07], "C6–Rh(s)": [2.05, 2.17], "C7–Rh(s)": [2.18, 2.42], "C9–Rh(s)": [2.1]}, "own_bonds_Å": {"O1–C2": 1.46, "C2–C4": 1.54, "C4–C6": 1.46, "C6–C7": 1.48, "C2–C9": 1.53, "C7–C9": 1.45}, "bader_charge_e": -0.77, "bader_charges_e": {"O1": -0.9, "C2": 0.46, "C4": -0.1, "C6": -0.19, "C7": -0.16, "C9": -0.09}, "work_function_eV": {"clean": 5.37, "with_it": 4.82}, "d_band_centre_of_the_bonded_atoms_when_clean_eV": -1.7, "largest_move_of_a_slab_atom_Å": 0.2, "wavenumbers_cm-1": "162 182 223 316 344 395 406 476 544 570 706 734 762 799 833 867 881 921 975 1019 1100 1156 1219 1237 1264 1283 2822 2895 3058 3072", "poses_and_their_eV_above_it_on_the_structures_mesh": [["O to 2 Rh; C to 1 Rh (×2); C to 2 Rh (×2)", 0.0], ["O to 2 Rh; C to 1 Rh (×3); C to 2 Rh", 0.36]], "structure_Å": "O1 0.00 0.00 1.66; C2 1.27 0.01 2.39; H3 0.97 0.07 3.46; C4 2.24 1.15 2.02; H5 2.13 2.13 2.49; C6 3.50 0.60 1.55; C7 3.44 -0.86 1.76; H8 4.33 -1.44 2.10; C9 2.10 -1.24 2.13; H10 1.87 -2.17 2.67; Rh(s) -0.41 -1.43 0.11; Rh(s) -0.42 1.32 0.09; Rh(s) 2.21 1.32 -0.04; Rh(s) 4.89 1.26 0.19; Rh(s) 5.01 -1.48 0.03; Rh(s) 2.24 -1.50 0.06"}, "run_times": ["a search for a fragment's poses with the learned potential PET-MAD (90 atoms): 600 s on 16 vCPUs (AMD EPYC).", "relaxations with a learned potential, and not DFT (90 atoms): 22 s on one shared H100.", "rev-vdW-DF2 relaxation of a slab, 3 runs (80 to 90 atoms): 67 to 155 s each on 16 vCPUs (AMD EPYC, Intel Xeon).", "rev-vdW-DF2 single point on a slab, with a search for lower electronic states, 3 runs (80 to 90 atoms): 36 to 849 s each on 16 vCPUs (AMD EPYC, Intel Xeon).", "r²SCAN+rVV10 single point on a slab, with a search for lower electronic states, 2 runs (80 to 90 atoms): 157 to 318 s each on 16 vCPUs (AMD EPYC).", "optB88-vdW single point on a slab, with a search for lower electronic states, 2 runs (80 to 90 atoms): 105 to 129 s each on 16 vCPUs (AMD EPYC, Intel Xeon).", "RPBE single point on a slab, with a search for lower electronic states, 2 runs (80 to 90 atoms): 83 to 153 s each on 16 vCPUs (AMD EPYC, Intel Xeon).", "rev-vdW-DF2 force constants of an adsorbate by finite differences in the DFT code, 2 runs (90 atoms): 744 to 788 s each on 16 vCPUs (AMD EPYC, Intel Xeon)."]}